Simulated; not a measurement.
{"conductor": "W (bcc)", "space_group": "Im-3m (229)", "shape": "a free-standing (111) film", "atoms_in_the_bare_cut's_repeat": "W20", "nominal_thickness_nm_at_r²SCAN's_lattice": 1.83, "series": ["The (111) films of W (bcc)", "Conductors' bare films of about 1.8 nm in thickness"], "about": "The ballistic conductance counts the channels that are open along the current, with the atoms at rest. It's the most that this perfect periodic structure could pass, with ideal contacts, and isn't a resistivity: a real line conducts far less once it's longer than a mean free path, and roughness can scatter its surface's states most.", "method": "Plane-wave PAW DFT in VASP, in r²SCAN, PBEsol, RPBE and PBEsol+SOC, at 450 eV, with the datasets W_sv, about 15 Å of vacuum and no dipole correction. The structure is r²SCAN's, and in PBEsol and RPBE it's scaled evenly to that method's own bulk volume, without being relaxed again. PBEsol+SOC adds spin–orbit coupling to PBEsol's converged potential, without further self-consistency. The self-consistent run, which gives the work function, has a Gaussian smearing of 0.06 eV, and k-points that span 60 Å or more. In its fixed potential we took the bands and their slopes at 52 k-points in r²SCAN. Our own script then continued each level linearly across its cell of that mesh, found the chemical potential at 300 K, and averaged the number of open channels over the electrons' energies. The bulk's values are calculated likewise, along the same direction. The nominal thickness is that of a layer that holds the conductor's atoms at the bulk's mean volume for an atom. The excess energy is at 0 K, over as much of the bulk crystal as its atoms make. 1 fΩ m² is 10⁻¹⁵ Ω m², and one quantum is 77.5 µS.", "structure_found_by": "It's a flat cut through the crystal. It keeps r²SCAN's bulk lattice along its plane, in the shortest repeat. PBEsol relaxed all its atoms, both as cut and from a shaken start with no symmetry. The shaken one ended no lower, to within 7 meV, so r²SCAN then relaxed the other. Longer repeats and other packings weren't searched, so it needn't be the lowest form, and a real film might reconstruct or break up. r²SCAN's relaxation has 0.1 eV of smearing, and k-points that span 40 Å or more. With those it also tried a start with parallel moments and one with mixed signs. No moment of 0.1 μB stayed that lowers the cell by 3 meV, so the final runs start with no spin.", "tests": "Our sums gave free electrons' exact conductance within 1% in one, two and three dimensions, but they can miscount at a node or a small gap, usually upwards, unless the mesh there is very fine. Several metals' bulk conductances are within about 1% of those that a second code, our DFT code, gave by another method, and CoSi's and CuAl2's within 3%. A finer mesh moved most tested bulks' by at most about 1%. In seven films, of Cu, Ru, Mo, NiAl, MoP, CoSi and NbAs, a cutoff of 600 eV, 5 Å more vacuum, denser k-points or a finer mesh for the bands moved r²SCAN's conductance by at most 1.1%, its excess energy by 0.4% and its work function by 0.03 eV (0.7%). ", "lab_check": "The conductance hasn't been checked against measurements. The work functions missed our check, on 24 clean faces of ten elements, in films of 1.5 nm or more, against Derry, Kern and Worth's recommended values (as arXiv:1902.07811 quotes them). On average r²SCAN's were 0.28 eV (5.9%) off, PBEsol's 0.20 eV (4.2%) and RPBE's 0.41 eV (8.7%), mostly too low, where our mark was 5%. Their changes between faces were 38 to 43% off, against a mark of 35%, though about 89% had the right sign.", "results": {"r²SCAN": {"ballistic_conductance_along": {"[10-1]": {"in_quanta_of_2e2_over_h_per_nm_of_width": 9.04, "per_area_of_the_cross_section_per_fOhm_m2": 0.382, "the_bulk's_per_fOhm_m2": 0.791, "over_the_bulk's": 0.483, "quanta_with_the_chemical_potential_shifted_by_eV": {"-0.2": 10.3, "-0.1": 10.9, "+0.1": 8.2, "+0.2": 8.54}}, "[1-21]": {"in_quanta_of_2e2_over_h_per_nm_of_width": 8.76, "per_area_of_the_cross_section_per_fOhm_m2": 0.371, "the_bulk's_per_fOhm_m2": 0.827, "over_the_bulk's": 0.448, "quanta_with_the_chemical_potential_shifted_by_eV": {"-0.2": 10.2, "-0.1": 10.8, "+0.1": 7.88, "+0.2": 8.29}}}, "density_of_states_at_the_chemical_potential_per_eV_and_atom_of_the_conductor": 0.383, "the_bulk's_density_of_states": 0.37, "work_function_eV": 4.23, "excess_energy_eV_per_atom": 0.416, "excess_energy_per_nominal_surface_J_m2": 3.82}, "PBEsol": {"lengths_scaled_by": 0.9949, "ballistic_conductance_along": {"[10-1]": {"in_quanta_of_2e2_over_h_per_nm_of_width": 9.73, "per_area_of_the_cross_section_per_fOhm_m2": 0.414, "the_bulk's_per_fOhm_m2": 0.907, "over_the_bulk's": 0.456, "quanta_with_the_chemical_potential_shifted_by_eV": {"-0.2": 11.5, "-0.1": 10.7, "+0.1": 8.55, "+0.2": 8.16}}, "[1-21]": {"in_quanta_of_2e2_over_h_per_nm_of_width": 9.47, "per_area_of_the_cross_section_per_fOhm_m2": 0.403, "the_bulk's_per_fOhm_m2": 0.944, "over_the_bulk's": 0.426, "quanta_with_the_chemical_potential_shifted_by_eV": {"-0.2": 11.4, "-0.1": 10.7, "+0.1": 8.22, "+0.2": 7.98}}}, "density_of_states_at_the_chemical_potential_per_eV_and_atom_of_the_conductor": 0.419, "the_bulk's_density_of_states": 0.442, "work_function_eV": 4.25, "excess_energy_eV_per_atom": 0.418, "excess_energy_per_nominal_surface_J_m2": 3.88}, "RPBE": {"lengths_scaled_by": 1.008, "ballistic_conductance_along": {"[10-1]": {"in_quanta_of_2e2_over_h_per_nm_of_width": 9.4, "per_area_of_the_cross_section_per_fOhm_m2": 0.394, "the_bulk's_per_fOhm_m2": 0.819, "over_the_bulk's": 0.481, "quanta_with_the_chemical_potential_shifted_by_eV": {"-0.2": 11.2, "-0.1": 10.6, "+0.1": 8.05, "+0.2": 7.95}}, "[1-21]": {"in_quanta_of_2e2_over_h_per_nm_of_width": 9.04, "per_area_of_the_cross_section_per_fOhm_m2": 0.379, "the_bulk's_per_fOhm_m2": 0.855, "over_the_bulk's": 0.444, "quanta_with_the_chemical_potential_shifted_by_eV": {"-0.2": 11.2, "-0.1": 10.5, "+0.1": 7.75, "+0.2": 7.75}}}, "density_of_states_at_the_chemical_potential_per_eV_and_atom_of_the_conductor": 0.456, "the_bulk's_density_of_states": 0.428, "work_function_eV": 4.04, "excess_energy_eV_per_atom": 0.371, "excess_energy_per_nominal_surface_J_m2": 3.36}, "PBEsol+SOC": {"lengths_scaled_by": 0.9949, "ballistic_conductance_along": {"[10-1]": {"in_quanta_of_2e2_over_h_per_nm_of_width": 8.96, "per_area_of_the_cross_section_per_fOhm_m2": 0.381, "the_bulk's_per_fOhm_m2": 0.824, "over_the_bulk's": 0.462, "quanta_with_the_chemical_potential_shifted_by_eV": {"-0.2": 9.78, "-0.1": 9.85, "+0.1": 7.22, "+0.2": 6.9}}, "[1-21]": {"in_quanta_of_2e2_over_h_per_nm_of_width": 8.68, "per_area_of_the_cross_section_per_fOhm_m2": 0.369, "the_bulk's_per_fOhm_m2": 0.858, "over_the_bulk's": 0.43, "quanta_with_the_chemical_potential_shifted_by_eV": {"-0.2": 9.68, "-0.1": 9.74, "+0.1": 6.93, "+0.2": 6.5}}}, "density_of_states_at_the_chemical_potential_per_eV_and_atom_of_the_conductor": 0.433, "the_bulk's_density_of_states": 0.411}}, "agreement_on_the_conductance_per_area": {"[10-1]": {"range_across_methods_as_percent_of_their_mean": 8, "it_is": "below the bulk's in every method"}, "[1-21]": {"range_across_methods_as_percent_of_their_mean": 9, "it_is": "below the bulk's in every method"}}, "inside_the_film": {"about": "In r²SCAN. The shares of the conductance along [10-1] weigh each state by its projections on the atoms' spheres, which favour d orbitals.", "layers": 20, "spacings_of_the_top_layers_in_the_bulk_and_here_A": [[0.916, 0.722], [0.916, 0.703], [0.916, 1.063]], "percent_of_the_conductance_by_layer_from_the_top": [["W", 9.1], ["W", 4.8], ["W", 7.9], ["W", 4.5], ["W", 3.3], ["W", 4.3], ["W", 4.1], ["W", 4.2], ["W", 4.0], ["W", 3.8], ["W", 3.8], ["W", 4.0], ["W", 4.2], ["W", 4.1], ["W", 4.3], ["W", 3.3], ["W", 4.5], ["W", 7.9], ["W", 4.8], ["W", 9.1]]}, "structure_in_r²SCAN": {"repeat_A": [[4.487, 0.0, 0.0], [2.2435, 3.8859, 0.0]], "currents'_directions": {"[10-1]": [1.0, 0.0, 0.0], "[1-21]": [0.0, -1.0, 0.0]}, "atoms_A": [["W", 2.244, 1.295, 7.765], ["W", 0.0, 0.0, 8.487], ["W", 4.487, 2.591, 9.19], ["W", 2.244, 1.295, 10.253], ["W", 0.0, 0.0, 11.129], ["W", 4.487, 2.591, 12.069], ["W", 2.244, 1.295, 12.992], ["W", 0.0, 0.0, 13.922], ["W", 4.487, 2.591, 14.822], ["W", 2.244, 1.295, 15.751], ["W", 0.0, 0.0, 16.649], ["W", 4.487, 2.591, 17.578], ["W", 2.244, 1.295, 18.478], ["W", 0.0, 0.0, 19.408], ["W", 4.487, 2.591, 20.331], ["W", 2.244, 1.295, 21.271], ["W", 0.0, 0.0, 22.147], ["W", 4.487, 2.591, 23.21], ["W", 2.244, 1.295, 23.913], ["W", 0.0, 0.0, 24.635]]}, "run_times": ["r²SCAN relaxation of a bulk crystal, in VASP, 2 runs (1 atoms): 13 to 32 s each on 16 vCPUs (AMD EPYC, Intel Xeon).", "r²SCAN bands of a bulk crystal, in VASP (1 atoms): 272 s on 16 vCPUs (AMD EPYC).", "PBEsol relaxation of a bulk crystal, in VASP, 2 runs (1 atoms): 5 to 12 s each on 16 vCPUs (AMD EPYC).", "PBEsol bands of a bulk crystal, in VASP (1 atoms): 67 s on 16 vCPUs (Intel Xeon).", "RPBE relaxation of a bulk crystal, in VASP, 2 runs (1 atoms): 11 to 16 s each on 16 vCPUs (AMD EPYC, Intel Xeon).", "RPBE bands of a bulk crystal, in VASP (1 atoms): 48 s on 16 vCPUs (Intel Xeon).", "PBEsol bands with spin–orbit coupling of a bulk crystal, in VASP (1 atoms): 193 s on 16 vCPUs (Intel Xeon).", "PBEsol relaxation of a film, in VASP, 2 runs (20 atoms): 767 to 3,007 s each on 16 vCPUs (AMD EPYC, Intel Xeon).", "r²SCAN relaxation of a film, in VASP (20 atoms): 1,395 s on 16 vCPUs (Intel Xeon).", "r²SCAN single point of a film, in VASP, 2 runs (20 atoms): 1,809 to 2,072 s each on 16 vCPUs (AMD EPYC, Intel Xeon).", "r²SCAN bands of a film, in VASP (20 atoms): 3,702 s on 16 vCPUs (Intel Xeon).", "r²SCAN single point of a bulk crystal, in VASP (1 atoms): 32 s on 16 vCPUs (AMD EPYC).", "PBEsol bands of a film, in VASP (20 atoms): 1,400 s on 16 vCPUs (AMD EPYC).", "PBEsol single point of a bulk crystal, in VASP (1 atoms): 22 s on 16 vCPUs (Intel Xeon).", "RPBE bands of a film, in VASP (20 atoms): 1,348 s on 16 vCPUs (Intel Xeon).", "RPBE single point of a bulk crystal, in VASP (1 atoms): 23 s on 16 vCPUs (Intel Xeon).", "PBEsol bands with spin–orbit coupling of a film, in VASP (20 atoms): 4,971 s on 16 vCPUs (AMD EPYC)."]}